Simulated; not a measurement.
{"property": "migration barrier, by several methods", "host": "SnO2", "host_structure": "rutile", "defect": "interstitial Mo", "charge": 3, "unpaired_electrons": 3, "definition": "The highest point of the lowest path that was found on which the guest can travel without end in at least one direction, counted from the defect's lowest form (a form is a relaxed local minimum), at a fixed charge and spin. As for diffusion in equilibrium, the path needn't pass through that form, though a guest that starts there has to get out of it first. The guest may take a host atom's site while that atom stays beside it (within 3.3 Å for the lowest form, unless the path has a lower one, and about 4.7 Å on the way, or 0.3 Å more in the larger cell). It leaves out the energy to form the defect, and any trapping at others. That path is r²SCAN's, for travel along [1 0 0]. A rough first look in r²SCAN tried the charges +6, +5, +4, +3 and +2. This one was taken as the lowest of those over part of the gap. It needn't be the stable one at a given Fermi level.", "in_every_method": "The structures are r²SCAN's, in fixed supercells on the host's r²SCAN lattice, and the other methods' values are at those. A method shares the doubts of those that it builds on. There is no zero-point, thermal or spin–orbit term, and the two functionals have no added dispersion term. The number of unpaired electrons is held. A charged cell has a uniform background, and no correction, which would nearly cancel in a barrier.", "check_against_measurements": "The only measured barriers of interstitials in oxides were of H, Li and He in TiO₂, SnO₂ and In₂O₃. The methods agreed far better with each other than with those. The search can miss a lower form or path, which no later method would mend, and a measured barrier can include trapping or be along a harder direction.", "methods": [{"method": "r²SCAN", "program": "dft", "how": "Plane-wave PAW DFT, on the host's r²SCAN lattice, with the supercell fixed and all atoms free. Forms were relaxed from many starts and joined by climbing-image elastic bands, in r²SCAN at 420 eV, in 72 sites with one mean-value k-point. The search then went on from its low forms and hops in 270 sites with one mean-value k-point. In all it took 206 relaxations and 159 bands in r²SCAN. r²SCAN's barrier is from single points on the deciding structures, at 520 eV with 2×2×2 k-points. Those runs were made earlier, and aren't among the times below.", "known_error": "It missed 5 measured barriers in oxides by 0.42 eV on average (at worst 1.16 too low).", "doubts": ["Some of these results are doubtful; see the notes after them."], "barrier_eV": 1.6, "notes_on_the_results": {"doubts": ["At the lowest form or the saddle a carrier is only weakly bound, and spreads over much of the supercell.", "If the spin changes on the way, to 1 unpaired electrons, the barrier in r²SCAN could be as low as 1.38 eV. The crossing between the spins wasn't calculated.", "If the spin changes on the way, to 1 unpaired electrons, the barrier in HSE06 could be as low as 1.51 eV. The crossing between the spins wasn't calculated. That was in the earlier runs, in which HSE06 also relaxed the structures."]}}, {"method": "HSE06", "program": "dft", "how": "r²SCAN's value, plus the change from r²SCAN to HSE06 in self-consistent single points, in 72 sites at 520 eV with one mean-value k-point.", "known_error": "It missed 5 measured barriers in oxides by 0.44 eV on average (at worst 1.17 too low).", "barrier_eV": 1.81}, {"method": "RPA+ on r²SCAN's orbitals", "program": "dft", "how": "r²SCAN's value, plus the change from r²SCAN to exact exchange with random-phase correlation and a local short-range correction, evaluated once on r²SCAN's orbitals. That is for the whole cell of 72 sites at 500 eV, without the cores' correlation, at the one k-point (0, 0, 0).", "known_error": "It missed 5 measured barriers in oxides by 0.47 eV on average (at worst 1.16 too low). Another k-point moved its change by up to 0.24 eV in a test with a small gap, and by 0.03 or less in four others.", "doubts": ["Some of these results are doubtful; see the notes after them."], "barrier_eV": 1.88, "each_run_with_its_scf": ["24.5 minutes on 32 vCPUs, with 24 GiB", "21.4 minutes on 32 vCPUs, with 25 GiB"], "notes_on_the_results": {"doubts": ["r²SCAN's gap at that k-point is only 0.22 eV in one structure, and the RPA is unsure at small gaps.", "r²SCAN's own value at that k-point differs by 0.91 eV from that with the cell's usual sampling, so the defect's levels disperse or its state differs."]}}, {"method": "RPA+ on HSE06's orbitals", "program": "dft", "how": "HSE06's value, plus the change from HSE06 to exact exchange with random-phase correlation and a local short-range correction, evaluated once on HSE06's orbitals. That is for the whole cell of 72 sites at 500 eV, without the cores' correlation, at the one k-point (½, ½, 0).", "known_error": "It missed 5 measured barriers in oxides by 0.47 eV on average (at worst 1.16 too low). Other k-points moved its change by up to 0.05 eV in five hops in Si and Ge.", "doubts": ["Some of these results are doubtful; see the notes after them."], "barrier_eV": 1.82, "each_run_with_its_scf": ["32.2 minutes on 32 vCPUs, with 36 GiB", "30.9 minutes on 32 vCPUs, with 36 GiB"], "notes_on_the_results": {"doubts": ["HSE06's own value at that k-point differs by 0.45 eV from that with the cell's usual sampling, so the defect's levels disperse or its state differs.", "The program warned of gap_may_close, as given below."]}}, {"method": "CCSD(T) embedded in RPA+", "program": "dft", "how": "The value in RPA+ on HSE06's orbitals, plus the change when coupled cluster with singles, doubles and perturbative triples replaces it for a region around the defect, in the same cell and at the same k-point. It keeps about 8 to 11 virtual natural orbitals for each occupied one, with an MP2 correction for more. The rest of the crystal stays in RPA+.", "known_error": "It missed 5 measured barriers in oxides by 0.46 eV on average (at worst 1.13 too low). A larger region or more virtual orbitals moved it by up to 0.03 eV in five simple closed-shell hops.", "why_null": "It wasn't run, since a region of whole shells, with all the nearest neighbours of the atoms that change, would have over about 33 occupied orbitals, the limit that was set for these machines' memory.", "barrier_eV": null}], "warnings_in_those_runs": {"gap_may_close": "In an SCF for embedding: The band gap may be spurious or overestimated because this calculation uses exact exchange with too few k-points."}, "structures": {"about": "r²SCAN's places in the smaller cell, in Å, of the atoms near the change, at the minimum and then at the saddle, where like atoms are paired by nearness. The saddle needn't lie beside the minimum, so the arrows needn't show a single hop, and an atom's periodic image may be nearer to the guest than the place that is shown.", "unit_cell_ang": [[4.76, 0.0, 0.0], [0.0, 4.76, 0.0], [0.0, 0.0, 3.2]], "supercell_ang": [[9.52, 0.0, 0.0], [0.0, 9.52, 0.0], [4.76, 4.76, 9.601]], "atoms": ["Mo 0.00 0.00 0.00 → 0.01 -2.35 -0.02", "Sn 0.10 -2.74 0.00 → 0.00 -4.75 2.40", "O -1.46 -3.94 0.00 → -1.43 -3.90 0.15", "O 0.93 -3.36 -1.68 → 0.86 -3.30 -1.53", "O 0.93 -3.37 1.68 → 1.02 -3.22 1.68", "O 1.50 -5.77 3.17 → 1.53 -5.76 3.13", "O -0.93 -6.15 1.68 → -1.00 -6.28 1.66", "O -1.50 -3.75 3.17 → -1.54 -3.75 3.13", "O 1.70 -1.12 0.00 → 1.41 -0.96 -0.01", "O -1.69 1.12 0.00 → -1.47 0.96 0.00", "O -0.82 -1.34 1.44 → -0.93 -1.44 1.53", "O -0.82 -1.34 -1.44 → -0.93 -1.45 -1.59", "O 0.82 1.34 1.44 → 0.93 1.41 1.56", "O 0.82 1.35 -1.44 → 0.95 1.47 -1.61", "Sn -0.10 2.74 0.00 → 0.03 2.35 -0.03", "O 0.91 -3.31 4.79 → 0.82 -3.33 4.63", "O -0.91 -6.21 4.79 → -0.83 -6.18 4.63", "O 1.46 -5.58 0.00 → 1.43 -5.58 0.16", "Sn 0.01 -2.33 3.20 → -0.08 -1.99 3.27", "Sn -2.45 -4.75 1.63 → -2.75 -4.82 1.51", "Sn 2.45 -4.76 1.63 → 2.76 -4.68 1.52", "Sn -0.01 -7.18 3.20 → 0.08 -7.52 3.27", "Sn -2.55 0.00 1.65 → -2.42 0.01 1.57", "Sn 2.55 0.01 -1.65 → 2.36 0.01 -1.62", "Sn 2.55 0.01 1.65 → 2.42 -0.01 1.58", "Sn -2.55 0.00 -1.65 → -2.36 0.00 -1.61", "Sn 0.01 -2.33 -3.20 → -0.02 -2.35 -3.19"]}, "run_times": ["r²SCAN single point, in the DFT code, 2 runs (73 atoms): 10 to 16 s each on 16 vCPUs (AMD EPYC).", "HSE06 single point, in the DFT code, 2 runs (73 atoms): 54 to 88 s each on 16 vCPUs (AMD EPYC).", "RPA+ single point on r²SCAN's orbitals, in the DFT code, 6 runs (73 atoms): 1,193 to 1,486 s each on 32 vCPUs (AMD EPYC).", "RPA+ single point on HSE06's orbitals, in the DFT code, 2 runs (73 atoms): 1,853 to 1,937 s each on 32 vCPUs (AMD EPYC)."]}